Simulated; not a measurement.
{"material": "amorphous Ti₀.₉Hf₀.₁O₁.₄₅N₀.₃₆ on 4H-SiC", "family": "amorphous insulators on GaN and silicon carbide", "design": {"channel": "4H-SiC", "host": "Ti", "guest": "Hf", "share": 0.1, "nitrogen": 0.2}, "what": "band alignment of amorphous Ti₀.₉Hf₀.₁O₁.₄₅N₀.₃₆ on 4H-SiC(0001)", "method": "The line-up is the mean of 10 stacks in r²SCAN, and the insulator's edges are the median of 6 vibrating cells in dielectric-dependent PBE0. All were quenched with the learned potential PET-MAD. The channel's edges are HSE06's, with spin–orbit coupling. The code is our DFT code, but for the channel's lattice and spin–orbit shift and the permittivity, which are VASP's. The interfaces are abrupt, with no interlayer. A stack has a gap if r²SCAN gives it over 0.3 eV at its one k-point. The others are averaged in, and the barriers are unsound if they are the majority. The optical permittivity is from r²SCAN in VASP.", "check_against_measurements": {"summary": "Barriers for holes were compared with 18 photoemission values from three groups, mostly of simple oxides on GaN. A change of insulator within one group's values was 0.63 eV off, against 1.03 eV for predicting no change, but among the metal oxides alone it was hardly better than predicting no change. Barriers for electrons failed the same check (1.6 eV off, no better than no change), and oxynitrides, the interface's own dipole and the other properties are unchecked.", "properties": {"barrier for holes": {"bar": "missed, with an error in a change of 0.63 eV, where 0.5 was allowed and predicting no change gives 1.03", "least_change_taken_as_resolved": "0.65 eV"}}, "failed": {"barrier for electrons": "an error in a change of 1.63 eV, against a bar of 0.50 and 1.60 for predicting no change"}}, "known_limit": "Against 12 measured cases on GaN and SiC, ten of this method's conduction edges were within about 0.8 eV, as often high as low. MgO's was about 3 eV too low, and that of an oxide of Al and Ti 1.5 eV too high. So a change in the barrier for electrons between insulators was no better than predicting none.", "caveats": ["By our own rule, a cell is partly crystallised if its cations' strongest Bragg peak is over half a perfect crystal's. Glassy ones have 0.15 to 0.4 of it, and some lie between.", "The hybrid's gaps of these glasses can miss those of real films by about 2 eV either way. Silica's is 9.9 eV against a measured 8.9 (Afanas'ev and Stesmans, 2000), and MgO's barriers on GaN are 2.3 eV for holes and 0.1 for electrons, against a measured 1.2 and 2.8 (Supardan and colleagues, 2019)."], "percent_of_stacks_with_a_gap": 100.0, "channel_gap_ev": 3.137, "values": {"electron_barrier_ev": -0.756, "hole_barrier_ev": 1.058, "insulator_gap_ev": 3.439}, "standard_errors_of_sampling": {"electron_barrier_ev": 0.06, "hole_barrier_ev": 0.077, "insulator_gap_ev": 0.04}, "partly_crystallised_but_counted_with_the_rest": {"stacks": "0 of 10", "cells_of_the_glass": "0 of 6"}, "definitions": "The barrier for holes is the channel's valence edge less the insulator's, and that for electrons is the insulator's conduction edge less the channel's. By our own rule, the glass's valence edge passes over one filled level for every 20 anions, which in oxides usually puts it 0.2 to 0.7 eV under the highest, and with nitrogen can put it further. Its conduction edge passes over up to as many empty levels that are spread over fewer than ten atoms.", "run_times": ["r²SCAN and HSE06 on the channel's crystal in our DFT code (8 atoms): 8 s on 16 vCPUs (Intel Xeon).", "melt, quench and vibrations of the glass with PET-MAD, 6 runs (107 atoms): 1,695 to 2,465 s each on 4 vCPUs (AMD EPYC).", "r²SCAN relaxation of the glass in our DFT code, 6 runs (107 atoms): 314 to 590 s each on 16 vCPUs (Intel Xeon).", "levels of the glass in our DFT code, once with HSE06 and twice with dielectric-dependent PBE0, 6 runs (107 atoms): 467 to 957 s each on 16 vCPUs (Intel Xeon).", "melt and quench of the insulator on the channel with PET-MAD, 10 runs (286 atoms): 889 to 2,749 s each on 16 vCPUs (AMD EPYC, Intel Xeon).", "r²SCAN relaxation of the stack in our DFT code, 10 runs (382 atoms): 226 to 854 s each on 16 vCPUs (Intel Xeon)."]}